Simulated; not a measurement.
{"formula": "Nb3Ge2", "space_group": "P4/mbm", "property": "electron–phonon coupling and superconductivity", "method": {"name": "Harmonic phonons and their coupling to the electrons by linear response in r²SCAN, without spin–orbit coupling, and then the isotropic Eliashberg equations, with an assumed μ* of 0.13, the conventional value (arXiv:cond-mat/9604124), which we take at the phonons' root mean square energy", "program": "dft", "known_error": "In our tests on 39 superconductors it gave 0.3 to 5.5 times the measured transition temperature, and typically 1.3 times, on 20 its λ was typically 1.5 times the value inferred from experiment, and a few metals that hardly superconduct, or don't, got transitions of up to 12 K."}, "notes": ["The mesh of phonons stands for a supercell 12 Å wide. The electrons' smearing of 0.4 eV, with which the phonons were calculated, can hide a weak charge-density wave. For the sums over the Fermi surface, the phonons and their coupling were interpolated onto a much denser mesh.", "Our own script gets the gap at 0 K, which is Δ and not 2Δ, from the isotropic transition by Mitrović's fit, the coherence length from that gap, and the penetration depth from λ and the plasma energy, as means over directions for a crystal without defects."], "caution": "Some of these results are doubtful; see the notes after them.", "structure": {"cell": {"a": 6.85, "c": 3.566}, "sites": [["Nb", "2a", 0, 0, 0], ["Nb", "4h", 0.1685, 0.6685, 0.5], ["Ge", "4g", 0.3673, 0.8673, 0]], "relaxed_in": "r²SCAN", "starting_structure": "a calculated one from the Open Quantum Materials Database"}, "values": {"electron_phonon_coupling_lambda": 0.89, "lambda_by_the_element_that_moves": {"Nb": 0.63, "Ge": 0.26}, "three_lowest_branches_share_of_lambda_percent": 31, "most_strongly_coupled_share_of_the_zone_that_gives_half_of_lambda_percent": 39, "superconducting_temperature_K": 8.4, "superconducting_temperature_at_other_mu_star_K": {"0.10": 10, "0.16": 6.6}, "superconducting_temperature_anisotropic_K": 8.9, "superconducting_temperature_by_mcmillans_formula_K": 8.7, "superconducting_temperature_by_allen_and_dynes_formula_K": 9.1, "superconducting_gap_meV": 1.4, "gap_spread_percent": 41, "london_penetration_depth_nm": 73, "coherence_length_nm": 30, "sommerfeld_coefficient_with_phonon_enhancement_mJ_per_K2_per_mol_of_formula_units": 15, "states_of_both_spins_at_fermi_level_per_eV_per_atom": 0.66, "plasma_energy_eV": 3.7, "root_mean_square_fermi_speed_1e6_m_per_s": 0.37, "coupling_weighted_logarithmic_mean_phonon_energy_meV": 16, "coupling_weighted_root_mean_square_phonon_energy_meV": 18, "lambda_times_mean_square_phonon_energy_meV2": 300, "phonon_energy_below_which_half_of_lambda_lies_meV": 15, "highest_phonon_energy_meV": 37}, "ground_state": {"method": "r²SCAN", "program": "dft", "energy_above_hull_meV_per_atom": 42, "magnetic_order": "none"}, "notes_on_the_results": {"notes": ["The density of states is averaged over much less than 0.1 eV, and a mean over that range differs from it.", "The anisotropic transition temperature is from equations that let the gap vary over the Fermi surface, and follow the density of states away from the Fermi level. At a quarter of that temperature, the middle 90% of the states at the Fermi level have gaps of 1.04 to 1.62 meV, a spread of 41% of their mean.", "With an eighth of the points on the mesh for the Fermi surface, λ comes out within 1%, and the transition within 0.1 K. The density of states on the mesh for the Fermi surface is 8% above the converged one, so λ is probably about as much too high. The figure that is given for the states at the Fermi level is the converged one, and not the mesh's. There were 2 runs, in which the phonons' mesh, the k-points and the Fermi surface's mesh stood for supercells of the following widths. At 12, 36 and 96 Å, the Fermi surface wasn't well resolved, and λ was 0.89. The run at 12, 36 and 144 Å gave this result. The phonons' own mesh wasn't refined. At q = (0.5, 0, 0) and q = (0.5, 0, 0.5) in the reciprocal axes of the cell that is given, where a distortion would double the primitive cell, the phonons are merely interpolated, so an instability there could be missed."]}, "run_times": {"this_property": ["r²SCAN single point, 2 runs (10 atoms): 4 s (72 k-points) and 27 s (504 k-points) on 4 vCPUs (AMD EPYC).", "r²SCAN relaxation (10 atoms, 216 k-points, 4 steps): 17 s on 4 vCPUs (Intel Xeon 6975P-C).", "r²SCAN DFPT electron–phonon coupling with its ground state, Boltzmann resistivity and Eliashberg equations, 2 runs (10 atoms, 216 k-points, 8-point q-mesh): 42 min (4,096-point fine k- and q-mesh) and 58 min (13,824-point fine k- and q-mesh) on 60 vCPUs (Intel Xeon).", "Together these used 100 vCPU-hours."]}}